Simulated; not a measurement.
{"material": "amorphous Si₀.₈Zr₀.₂O₂ on 4H-SiC", "family": "amorphous insulators on GaN and silicon carbide", "design": {"channel": "4H-SiC", "host": "Si", "guest": "Zr", "share": 0.2, "nitrogen": 0}, "what": "one cell of amorphous Si₀.₈Zr₀.₂O₂", "formula": "Zr7O70Si28", "method": "Quenched from the melt with the learned potential PET-MAD, which also gave the vibrations, and relaxed with its cell in r²SCAN (our DFT code). The gap with vibrations is from one snapshot, so its difference from the gap at rest is noisy. A gap is at Γ. It passes over one filled level for every 20 anions, and up to as many empty ones that are spread over fewer than ten atoms. The optical permittivity is from r²SCAN in VASP.", "check_against_measurements": {"summary": "Barriers for holes were compared with 18 photoemission values from three groups, mostly of simple oxides on GaN. A change of insulator within one group's values was 0.63 eV off, against 1.03 eV for predicting no change, but among the metal oxides alone it was hardly better than predicting no change. Barriers for electrons failed the same check (1.6 eV off, no better than no change), and oxynitrides, the interface's own dipole and the other properties are unchecked.", "properties": {"barrier for holes": {"bar": "missed, with an error in a change of 0.63 eV, where 0.5 was allowed and predicting no change gives 1.03", "least_change_taken_as_resolved": "0.65 eV"}}, "failed": {"barrier for electrons": "an error in a change of 1.63 eV, against a bar of 0.50 and 1.60 for predicting no change"}}, "known_limit": "Against 12 measured cases on GaN and SiC, ten of this method's conduction edges were within about 0.8 eV, as often high as low. MgO's was about 3 eV too low, and that of an oxide of Al and Ti 1.5 eV too high. So a change in the barrier for electrons between insulators was no better than predicting none.", "caveats": ["By our own rule, a cell is partly crystallised if its cations' strongest Bragg peak is over half a perfect crystal's. Glassy ones have 0.15 to 0.4 of it, and some lie between.", "The hybrid's gaps of these glasses can miss those of real films by about 2 eV either way. Silica's is 9.9 eV against a measured 8.9 (Afanas'ev and Stesmans, 2000), and MgO's barriers on GaN are 2.3 eV for holes and 0.1 for electrons, against a measured 1.2 and 2.8 (Supardan and colleagues, 2019)."], "quench_ps": 13.8, "partly_crystallised": false, "density_g_cm3": 2.578, "optical_permittivity_zz": 2.361, "gap_ev": {"r2scan": 5.688, "hse06": 6.38, "dielectric_dependent_pbe0": 8.945, "dielectric_dependent_pbe0_with_vibrations": 8.68}, "cations": {"Si": {"anions_around": 4.036, "median_bond_angstrom": 1.62}, "Zr": {"anions_around": 5.286, "median_bond_angstrom": 2.028}}, "largest_force_left_ev_angstrom": 0.045, "structure_from_learned_potential": {"lattice_angstrom": [[11.798, 0.0, 0.0], [0.0, 11.798, 0.0], [0.0, 0.0, 11.798]], "sites_fractional": [["O", 0.2549, 0.2251, 0.0544], ["Si", 0.0808, 0.1599, 0.54], ["Si", 0.5399, 0.0547, 0.1278], ["O", 0.7389, 0.4925, 0.8351], ["Si", 0.4321, 0.9812, 0.9103], ["O", 0.659, 0.5928, 0.017], ["O", 0.4742, 0.3295, 0.1926], ["Si", 0.3261, 0.23, 0.5157], ["O", 0.2964, 0.575, 0.6011], ["O", 0.4887, 0.4577, 0.4492], ["Si", 0.0318, 0.9318, 0.6169], ["O", 0.2621, 0.5722, 0.8189], ["O", 0.7357, 0.7879, 0.5459], ["Si", 0.4458, 0.7423, 0.8713], ["O", 0.0229, 0.642, 0.5199], ["O", 0.2053, 0.1105, 0.2784], ["O", 0.1402, 0.035, 0.0831], ["O", 0.1834, 0.64, 0.0237], ["O", 0.1124, 0.8527, 0.5427], ["Si", 0.0538, 0.1144, 0.7747], ["O", 0.6121, 0.1914, 0.4314], ["O", 0.6237, 0.9828, 0.2102], ["Si", 0.2382, 0.4641, 0.5434], ["O", 0.9897, 0.0985, 0.2535], ["O", 0.8521, 0.2003, 0.9993], ["O", 0.7107, 0.0917, 0.8504], ["O", 0.0874, 0.9872, 0.7316], ["Zr", 0.4359, 0.7005, 0.1821], ["O", 0.5099, 0.0126, 0.8014], ["O", 0.4322, 0.1562, 0.5626], ["O", 0.7237, 0.5178, 0.6115], ["Si", 0.665, 0.727, 0.9988], ["Zr", 0.1452, 0.7635, 0.1379], ["Zr", 0.3799, 0.4787, 0.3113], ["O", 0.5789, 0.7621, 0.8992], ["O", 0.0316, 0.2359, 0.4372], ["O", 0.7113, 0.3882, 0.4364], ["O", 0.7042, 0.9003, 0.7379], ["Zr", 0.3301, 0.2122, 0.2343], ["O", 0.3777, 0.8577, 0.8916], ["Si", 0.209, 0.11, 0.9892], ["O", 0.5167, 0.9762, 0.0181], ["O", 0.2422, 0.4836, 0.4098], ["O", 0.6325, 0.0743, 0.6291], ["O", 0.7904, 0.7724, 0.9771], ["O", 0.1024, 0.9015, 0.2643], ["Si", 0.5682, 0.1746, 0.5623], ["Si", 0.7184, 0.4771, 0.9746], ["O", 0.2862, 0.4399, 0.9856], ["O", 0.5964, 0.1717, 0.0842], ["Si", 0.2152, 0.3614, 0.0705], ["Si", 0.783, 0.4948, 0.4802], ["O", 0.8232, 0.1944, 0.3762], ["O", 0.0084, 0.0423, 0.5348], ["Si", 0.8768, 0.8617, 0.0414], ["Zr", 0.0567, 0.7659, 0.4058], ["O", 0.2497, 0.372, 0.2025], ["Si", 0.9518, 0.2091, 0.3282], ["O", 0.4604, 0.4924, 0.7239], ["O", 0.6889, 0.3018, 0.2354], ["Si", 0.7079, 0.2664, 0.3671], ["Zr", 0.5522, 0.4429, 0.5946], ["O", 0.9278, 0.5294, 0.7004], ["O", 0.0682, 0.2043, 0.6709], ["O", 0.7621, 0.61, 0.4115], ["Si", 0.7977, 0.5599, 0.7299], ["Si", 0.6879, 0.8635, 0.2102], ["O", 0.9105, 0.4556, 0.4968], ["O", 0.8148, 0.8762, 0.1651], ["Si", 0.835, 0.0973, 0.9104], ["O", 0.4239, 0.7039, 0.7422], ["O", 0.8652, 0.9795, 0.9729], ["Si", 0.1092, 0.032, 0.2234], ["Si", 0.9995, 0.5237, 0.5795], ["O", 0.402, 0.6484, 0.9636], ["Si", 0.64, 0.0207, 0.7559], ["Si", 0.7707, 0.749, 0.4196], ["Si", 0.2798, 0.5743, 0.9565], ["O", 0.4264, 0.0814, 0.1943], ["O", 0.4276, 0.6474, 0.335], ["O", 0.5935, 0.2892, 0.6322], ["O", 0.1276, 0.1466, 0.8857], ["Si", 0.5936, 0.3006, 0.1331], ["O", 0.115, 0.6784, 0.2755], ["O", 0.0017, 0.8161, 0.054], ["Si", 0.7877, 0.8163, 0.6699], ["O", 0.9133, 0.8693, 0.6553], ["O", 0.8414, 0.4605, 0.0297], ["O", 0.3567, 0.2706, 0.3885], ["O", 0.6794, 0.8025, 0.3315], ["Si", 0.3578, 0.5838, 0.7219], ["O", 0.3239, 0.06, 0.9351], ["O", 0.3076, 0.3492, 0.5846], ["O", 0.8939, 0.7926, 0.3854], ["O", 0.6145, 0.7753, 0.1234], ["O", 0.9473, 0.3153, 0.242], ["O", 0.6363, 0.378, 0.025], ["O", 0.3896, 0.5483, 0.1542], ["Zr", 0.9272, 0.3271, 0.0781], ["O", 0.1115, 0.449, 0.5952], ["O", 0.9215, 0.1173, 0.8065], ["O", 0.2166, 0.1489, 0.5224], ["O", 0.7856, 0.6955, 0.7391], ["O", 0.3101, 0.802, 0.1542], ["O", 0.0831, 0.363, 0.0383]]}, "structure_after_r2scan": {"lattice_angstrom": [[11.849, -0.018, 0.096], [-0.018, 12.05, 0.192], [0.096, 0.192, 11.482]], "sites_fractional": [["O", 0.2575, 0.213, 0.0511], ["Si", 0.0852, 0.1601, 0.5359], ["Si", 0.5405, 0.062, 0.1282], ["O", 0.7304, 0.4992, 0.8335], ["Si", 0.4274, 0.9782, 0.9084], ["O", 0.6695, 0.6013, 0.023], ["O", 0.4703, 0.3341, 0.1941], ["Si", 0.3267, 0.2334, 0.5243], ["O", 0.2951, 0.5682, 0.6137], ["O", 0.4838, 0.4449, 0.4527], ["Si", 0.0273, 0.9355, 0.6156], ["O", 0.281, 0.574, 0.8437], ["O", 0.7279, 0.7846, 0.5448], ["Si", 0.4535, 0.7417, 0.869], ["O", 0.0234, 0.6474, 0.5284], ["O", 0.2035, 0.0995, 0.2851], ["O", 0.1384, 0.0303, 0.0854], ["O", 0.1892, 0.6403, 0.0308], ["O", 0.1097, 0.857, 0.5452], ["Si", 0.0455, 0.1148, 0.7739], ["O", 0.6116, 0.2038, 0.4341], ["O", 0.6334, 0.9889, 0.1988], ["Si", 0.2394, 0.4632, 0.5502], ["O", 0.9886, 0.0989, 0.2557], ["O", 0.8416, 0.1962, 0.002], ["O", 0.7062, 0.08, 0.858], ["O", 0.0747, 0.9888, 0.7352], ["Zr", 0.4367, 0.6944, 0.1642], ["O", 0.5078, 0.0085, 0.7968], ["O", 0.4343, 0.1653, 0.5739], ["O", 0.7264, 0.5243, 0.6065], ["Si", 0.6722, 0.7325, 0.9922], ["Zr", 0.1471, 0.7604, 0.1375], ["Zr", 0.3806, 0.4633, 0.3033], ["O", 0.5874, 0.7627, 0.8883], ["O", 0.0383, 0.2378, 0.4304], ["O", 0.7164, 0.3959, 0.4316], ["O", 0.7018, 0.9003, 0.7343], ["Zr", 0.3252, 0.2026, 0.2411], ["O", 0.3844, 0.8523, 0.8966], ["Si", 0.2054, 0.1042, 0.9855], ["O", 0.5055, 0.9871, 0.0208], ["O", 0.2512, 0.4843, 0.4121], ["O", 0.6376, 0.0818, 0.63], ["O", 0.7963, 0.7801, 0.9677], ["O", 0.097, 0.8996, 0.2687], ["Si", 0.5699, 0.1835, 0.5696], ["Si", 0.7166, 0.4843, 0.9763], ["O", 0.2861, 0.4278, 0.9869], ["O", 0.5893, 0.1811, 0.0808], ["Si", 0.2124, 0.345, 0.0665], ["Si", 0.7864, 0.5018, 0.4729], ["O", 0.8244, 0.2014, 0.3822], ["O", 0.0124, 0.0457, 0.5288], ["Si", 0.8823, 0.862, 0.0373], ["Zr", 0.052, 0.7712, 0.4088], ["O", 0.2418, 0.3541, 0.2031], ["Si", 0.9521, 0.2094, 0.3271], ["O", 0.4675, 0.494, 0.7279], ["O", 0.6885, 0.304, 0.2318], ["Si", 0.7111, 0.2744, 0.3682], ["Zr", 0.5572, 0.444, 0.5958], ["O", 0.9245, 0.5262, 0.7034], ["O", 0.0666, 0.2041, 0.6672], ["O", 0.7615, 0.6155, 0.4016], ["Si", 0.7964, 0.5643, 0.7271], ["Si", 0.6871, 0.8673, 0.2031], ["O", 0.914, 0.4663, 0.4898], ["O", 0.8164, 0.8719, 0.1625], ["Si", 0.831, 0.0961, 0.9122], ["O", 0.4286, 0.7015, 0.7402], ["O", 0.8763, 0.9823, 0.972], ["Si", 0.1048, 0.0284, 0.2279], ["Si", 0.9996, 0.5262, 0.5805], ["O", 0.4201, 0.6516, 0.975], ["Si", 0.6398, 0.0176, 0.756], ["Si", 0.7661, 0.7511, 0.4154], ["Si", 0.2965, 0.5653, 0.9906], ["O", 0.4345, 0.0839, 0.2109], ["O", 0.4606, 0.6133, 0.307], ["O", 0.5974, 0.2931, 0.6411], ["O", 0.1194, 0.1438, 0.8861], ["Si", 0.5897, 0.3051, 0.1328], ["O", 0.1087, 0.68, 0.2802], ["O", 0.0054, 0.8146, 0.051], ["Si", 0.7841, 0.817, 0.6668], ["O", 0.9066, 0.8742, 0.6475], ["O", 0.8397, 0.4578, 0.0261], ["O", 0.3544, 0.273, 0.3906], ["O", 0.6735, 0.8061, 0.3285], ["Si", 0.363, 0.5809, 0.733], ["O", 0.3135, 0.0493, 0.9238], ["O", 0.3, 0.3461, 0.594], ["O", 0.89, 0.7961, 0.3854], ["O", 0.615, 0.7845, 0.1138], ["O", 0.9455, 0.3128, 0.2348], ["O", 0.6284, 0.3899, 0.0251], ["O", 0.3511, 0.5516, 0.1385], ["Zr", 0.9233, 0.3226, 0.0681], ["O", 0.1094, 0.451, 0.5958], ["O", 0.9131, 0.1263, 0.8023], ["O", 0.2212, 0.1483, 0.5261], ["O", 0.7892, 0.6968, 0.7381], ["O", 0.3132, 0.7962, 0.1679], ["O", 0.0826, 0.3437, 0.0283]]}, "run_times": ["r²SCAN and HSE06 on the channel's crystal in our DFT code (8 atoms): 8 s on 16 vCPUs (Intel Xeon).", "melt, quench and vibrations of the glass with PET-MAD, 6 runs (105 atoms): 2,096 to 2,919 s each on 4 vCPUs (AMD EPYC).", "r²SCAN relaxation of the glass in our DFT code, 6 runs (105 atoms): 147 to 298 s each on 16 vCPUs (AMD EPYC, Intel Xeon).", "levels of the glass in our DFT code, once with HSE06 and twice with dielectric-dependent PBE0, 6 runs (105 atoms): 172 to 448 s each on 16 vCPUs (AMD EPYC, Intel Xeon).", "melt and quench of the insulator on the channel with PET-MAD, 10 runs (285 atoms): 717 to 1,153 s each on 16 vCPUs (AMD EPYC, Intel Xeon).", "r²SCAN relaxation of the stack in our DFT code, 10 runs (381 atoms): 196 to 439 s each on 16 vCPUs (Intel Xeon)."]}